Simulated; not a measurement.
{"material": "amorphous Si₄₇C₃₀N₁₇H₆ at 2.497 g/cm³", "nominal_atomic_percent": {"C": 30.0, "H": 6.0, "N": 17.0, "Si": 47.0}, "how_its_cells_were_made": "Learned potentials (NEPs) cooled 6 melts of about 105 atoms (starting temperature 3600 to 4000 K) at 8.8 to 540 K/ps, at the stated density. Of several coolings of each, the amorphous one of lowest energy was annealed by the learned potential PET-MAD. The amorphous ones were 5 from the NEP fitted to PBEsol. VASP, in r²SCAN+rVV10 without spin, then relaxed each glass's atoms at 0 K. Springs hindered gas molecules from forming while it was hot. The density is an input. So fast a quench leaves far more dangling bonds than a real film has, and the composition may really crystallise or unmix.", "remarks": ["Some of these results are doubtful; see the notes after them."], "cell": "Number 5 of 5. One cell's values scatter about the glass's.", "atoms_in_the_cell": {"C": 32, "H": 6, "N": 18, "Si": 50}, "structure": {"method": "A learned potential's quench, last relaxed in r²SCAN+rVV10 by our DFT code.", "cubic_cell_side_angstrom": 11.082, "positions_angstrom": {"C": [[6.17, 2.2, 10.95], [1.35, 7.93, 6.5], [10.28, 9.46, 10.49], [3.34, 10.16, 2.79], [4.88, 0.81, 4.73], [4.75, 10.67, 7.66], [0.51, 6.88, 9.39], [8.63, 2.35, 8.76], [9.05, 1.15, 0.41], [9.98, 6.72, 1.05], [9.23, 8.57, 4.63], [4.64, 9.56, 10.43], [3.78, 4.05, 10.15], [8.84, 9.56, 2.1], [2.98, 2.12, 6.8], [8.06, 3.94, 1.61], [4.92, 3.72, 1.82], [10.49, 4.03, 10.72], [7.21, 10.13, 5.99], [9.27, 5.26, 4.08], [7.46, 10.71, 9.2], [0.35, 2.1, 8.47], [0.74, 7.32, 3.59], [6.99, 1.01, 2.75], [6.27, 5.7, 10.99], [1.81, 5.36, 0.89], [0.87, 0.17, 1.28], [10.93, 2.95, 2.21], [1.86, 8.35, 0.64], [6.76, 3.48, 4.4], [2.32, 10.66, 5.83], [0.81, 8.92, 3.39]], "H": [[2.2, 2.91, 0.78], [4.02, 4.79, 6.77], [2.45, 5.67, 5.18], [4.8, 9.61, 7.34], [6.73, 9.13, 5.97], [4.99, 4.14, 2.83]], "N": [[6.89, 1.61, 6.65], [3.42, 1.38, 9.49], [7.41, 6.92, 2.5], [10.59, 0.4, 3.73], [6.16, 9.25, 3.52], [9.7, 8.91, 7.64], [9.81, 0.31, 6.39], [2.04, 9.72, 8.89], [5.56, 3.17, 8.28], [4.78, 7.74, 1.58], [8.83, 6.07, 9.27], [3.49, 6.75, 10.13], [7.42, 8.15, 11.01], [2.16, 1.55, 3.66], [3.4, 8.12, 4.36], [2.5, 4.11, 9.33], [7.91, 4.48, 6.9], [10.11, 6.32, 6.58]], "Si": [[10.54, 0.02, 0.27], [2.38, 9.57, 4.31], [10.02, 1.0, 8.04], [9.04, 9.71, 6.16], [6.45, 4.0, 0.69], [9.31, 5.23, 7.73], [10.98, 7.5, 7.53], [5.83, 2.32, 5.39], [4.42, 3.36, 6.85], [7.24, 2.94, 7.69], [0.97, 8.67, 10.08], [3.34, 4.17, 0.88], [3.73, 0.83, 3.16], [0.9, 6.87, 1.66], [10.15, 6.83, 4.81], [7.3, 6.73, 9.75], [10.18, 5.93, 10.41], [9.49, 2.97, 0.89], [6.5, 9.82, 10.63], [7.79, 1.34, 10.09], [1.88, 9.47, 7.16], [9.18, 8.44, 0.65], [2.15, 2.37, 8.55], [6.38, 10.85, 4.29], [1.79, 1.43, 5.44], [8.69, 5.68, 2.29], [1.75, 9.75, 1.83], [4.51, 8.72, 3.06], [7.86, 4.57, 5.17], [10.24, 9.75, 3.43], [0.77, 3.87, 0.89], [3.88, 0.48, 6.32], [3.72, 8.14, 0.13], [9.34, 10.04, 8.95], [9.95, 3.31, 3.84], [5.41, 1.79, 1.71], [10.57, 1.31, 5.21], [6.33, 7.09, 1.15], [7.77, 8.5, 3.3], [2.09, 7.1, 4.95], [10.23, 3.37, 8.97], [2.02, 5.78, 9.96], [7.8, 2.72, 3.14], [4.78, 2.52, 9.72], [4.81, 5.63, 9.78], [0.66, 1.29, 2.68], [7.85, 11.04, 1.43], [5.72, 6.87, 7.95], [6.6, 0.03, 7.45], [3.7, 10.66, 9.25]]}}, "density": {"method": "It's an input.", "g_per_cm3": 2.5}, "pressure": {"method": "The static pressure at that density, in r²SCAN+rVV10 by our DFT code.", "known_error": "It was within 1.5 GPa of VASP's in 19 films. It depends on the quench, and isn't a prediction of a deposited film's stress.", "caution": "Some of these results are doubtful; see the notes after them.", "gpa": -10.1, "notes_on_the_results": {"caution": ["At this density the quenched network is strongly stretched, so the values below aren't those of a film that is free of stress."]}}, "thermal_conductivity": {"method": "Calculated by the harmonic theory of Allen and Feldman, in r²SCAN+rVV10 without spin, by our plane-wave PAW DFT code. That relaxed the cell's atoms again at its volume, to 0.003 eV/Å, and found its force constants by perturbation theory, at 500 eV and the k-point (¼, ¼, ¼). They were interpolated to 4×4×4 wavevectors, with the long-ranged forces of the Born charges. A mode's diffusivity sums its couplings to the others by the heat flux, and we gave that sum's delta function a Gaussian's standard deviation of 1.6 meV, which is four spacings of the lower half of the modes. The modes have Bose–Einstein statistics, and the structure is frozen at every temperature. Anharmonicity, the long free paths of sound waves, any electrons' heat and a film's interfaces are left out.", "known_error": "It failed its check, and can read far too low. For 17 films of silicon nitride, silicon and carbon at room temperature, it gave a median 0.7 of the measured value, and 0.4 to 1.0 for eight in ten. It told them apart no better than one constant does. Hydrogenated silicon came out at a third of the measured value, and a bulk diamond-like carbon at under a tenth. Three carbon films read 0.8 to 1.5 at room temperature, and 0.4 to 0.9 at 100 K.", "cautions": ["Some of these results are doubtful; see the notes after them."], "at_300_k_w_per_m_k": 1.14, "along_x_y_and_z_at_300_k_w_per_m_k": [1.27, 1.03, 1.11], "by_temperature_w_per_m_k": {"100 K": 0.458, "150 K": 0.718, "200 K": 0.907, "250 K": 1.04, "300 K": 1.14, "400 K": 1.26, "500 K": 1.33, "600 K": 1.37}, "notes_on_the_results": {"cautions": ["In this cell, halving or doubling the Gaussian changes the value at 100 K by 21%."]}}, "dielectric_response": {"method": "Perturbation theory in r²SCAN+rVV10 by our DFT code, on a shifted 2×2×2 mesh, with the ions' part from the harmonic modes at Γ. One soft mode can dominate that part in a cell.", "known_error": "These weren't checked against measurements, and defect levels in a quenched cell's gap can inflate them. In 16 cells the electronic constant was a median 7% above that of a method in VASP, and the static one 11%.", "electronic_dielectric_constant": 6.45, "static_dielectric_constant": 10.5, "mean_born_charges_e": {"C": -2.47, "H": -0.28, "N": -2.78, "Si": 2.61}}, "notes_on_the_results": {"remarks": ["1 of the 6 melts ended with crystallites or stacked layers, and is left out."]}, "run_times": ["r²SCAN+rVV10 relaxation, perturbation theory with a field and Allen–Feldman sums in our DFT code (106 atoms): 753 s on 16 vCPUs (AMD EPYC)."]}